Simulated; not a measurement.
{"formula": "RbLiCrO4", "space_group": "P31c", "property": "dielectric response", "method": {"name": "r²SCAN perturbation theory, at 0 K", "program": "dft", "known_error": "In our tests against measurements, in r²SCAN, electronic permittivities under 5, in transition metals' compounds, were typically 10% off (4 crystals), and static ones under 20 were 4% off (85, mostly measured at room temperature)."}, "notes": ["The indices and the reflectance, at normal incidence, hold well below the gap and above the vibrations, and the polarisability is by Clausius and Mossotti's relation. A single permittivity is a mean over directions, and the single index and the reflectance follow from the mean electronic permittivity. The principal indices are listed lowest first, and the birefringence is their spread.", "Tensors have x along a and y in the plane of a and b, and a Born tensor is that of the atom at its site's listed position, with a row for each direction of the field. An element's sites are numbered in the structure's order.", "The listed frequencies are harmonic, at Γ and transverse, with each degenerate set given once. Stability away from Γ wasn't calculated.", "The static permittivity is for a cell that keeps its shape, so it leaves out any part from a piezoelectric strain.", "The remaining notes are on the crystal's structure and ground state.", "In a chromate or an alkali metal's vanadate, the gap in r²SCAN can be too wide, as four were by 15 to 23% in our tests."], "values": {"static_permittivity": 5.7, "electronic_permittivity": 2.69, "ionic_permittivity": 3.0, "refractive_index": 1.64, "principal_refractive_indices": [1.637, 1.637, 1.647], "birefringence": 0.01, "reflectance_below_the_gap": 0.059, "electronic_polarisability_Å3_per_formula_unit": 9.85, "static_permittivity_tensor": [[5.68, 0, 0], [0, 5.68, 0], [0, 0, 5.72]], "electronic_permittivity_tensor": [[2.68, 0, 0], [0, 2.68, 0], [0, 0, 2.71]], "born_charges_e": [{"site": "Rb", "mean": 1.26, "tensor": [[1.22, -0.01, 0], [0.01, 1.22, 0], [0, 0, 1.33]]}, {"site": "Li", "mean": 1.28, "tensor": [[1.26, 0.31, 0], [-0.31, 1.26, 0], [0, 0, 1.34]]}, {"site": "Cr", "mean": 2.93, "tensor": [[2.96, 0.01, 0], [-0.01, 2.96, 0], [0, 0, 2.87]]}, {"site": "O1", "mean": -1.4, "tensor": [[-0.67, -0.07, 0], [0.07, -0.67, 0], [0, 0, -2.84]]}, {"site": "O2", "mean": -1.36, "tensor": [[-1.24, -0.79, -0.38], [-0.89, -1.94, -0.55], [-0.45, -0.54, -0.9]]}], "infrared_active_frequencies_cm-1": [52, 67, 77, 94, 98, 133, 211, 339, 352, 386, 392, 398, 417, 463, 465, 915, 917, 919, 929], "permittivity_that_each_adds": [0.01, 0.0, 0.0, 1.21, 0.57, 0.02, 0.01, 0.03, 0.09, 0.06, 0.19, 0.06, 0.1, 0.19, 0.07, 0.1, 0.1, 0.17, 0.04], "other_optical_frequencies_cm-1": [94, 146, 208, 368, 464, 926, 991], "highest_polar_longitudinal_frequency_cm-1": 993}, "structure": {"cell": {"a": 5.365, "c": 9.187}, "sites": [["Rb", "2a", 0, 0, 0], ["Li", "2b", "1/3", "2/3", 0.1849], ["Cr", "2b", "1/3", "2/3", 0.7966], ["O", "2b", "1/3", "2/3", 0.9753], ["O", "6c", 0.0371, 0.3841, 0.7397]], "relaxed_in": "r²SCAN", "starting_structure": "a calculated one from the Materials Project"}, "ground_state": {"method": "r²SCAN", "program": "dft", "energy_above_hull_meV_per_atom": 0, "magnetic_order": "none"}, "notes_on_the_results": {"notes": ["Of the 3.00 that the ions add to the mean permittivity, 1.21 comes from the vibration at 94 cm⁻¹ (kinetic energy 56% Rb, 24% O and 18% Cr) and 0.57 from that at 98 cm⁻¹ (58% Rb, 23% O and 17% Cr). The polar vibrations' mean frequency, weighted by what each adds and taken over inverse squares, is 121 cm⁻¹.", "The lowest optical vibration's kinetic energy is 71% O and 20% Rb, and the highest one's 70% O and 30% Cr."]}, "run_times": {"this_property": ["r²SCAN DFPT Γ-point phonons, permittivity and Born charges with their ground state (14 atoms, 48 k-points, further k-points of its own for the field's response): 29 s on 16 vCPUs (AMD EPYC)."]}}